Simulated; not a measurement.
{"formula": "MgCuGa", "space_group": "Pnma", "property": "optical response and colour of a metal", "method": {"name": "r²SCAN", "program": "dft", "known_error": "In our tests on 21 metals, its reflectance near 633 nm missed the measured one by 4 percentage points in the median, but by 19 to 28 in copper, TiN and AuAl₂, and in an earlier test by 38 in VN."}, "notes": ["The spectrum is that of independent particles, without local fields or spin–orbit coupling. The free electrons' damping isn't calculated, but taken as 0.1 eV. The transitions between bands are smeared by 0.1 eV, and their lifetimes, which would smooth peaks and dips, are left out.", "A reflectance is a flat surface's at normal incidence, and the colour is that of its mirror reflection in daylight. They and ε are means over polarisations. The film is free-standing and has that mean ε, and the sunlight is AM1.5G. The sphere is far smaller than the wavelength, and a value for a range is a mean over photon energy. The dip is the lowest clear local minimum from 390 to 750 nm, and its place is only rough.", "r²SCAN puts the filled d bands of Cu too high, so any transitions from them begin too low, in a true metal by some tenths of an eV.", "The lowest plasmon is taken as the first energy at which ε₁ rises through zero with an ε₂ under 2, or under 5 if that zero is sharp. The strongest peak of energy loss can lie far higher. Over 8 eV ε₁ often grazes zero, so the plasmon can be many eV wide, and another zero could have counted. Its energy hasn't been tested against measurement."], "caution": "The crystal's structure or ground state is in some doubt; see the notes after the results.", "values": {"unscreened_plasma_energy_of_free_electrons_eV": 5.84, "least_unscreened_plasma_energy_over_polarisations_eV": 5.21, "polarisation_of_plasmon_and_onset": "along b", "lowest_plasmon_eV": 13.79, "interband_onset_eV": null, "reflectance_percent": {"450 nm": 67, "550 nm": 65, "633 nm": 68, "650 nm": 69}, "permittivity_at_633_nm": {"ε1": -13, "ε2": 25}, "dip_in_reflectance": {"wavelength_nm": 550, "reflectance_percent": 65}, "interband_ε2": {"0.5 eV": 74, "0.75 eV": 71, "1 eV": 58, "1.25 eV": 40, "1.5 eV": 32, "2 eV": 24, "3 eV": 15, "5 eV": 3.7}, "plasmonic_quality_−ε1/ε2_at_633_nm": 0.5, "colour_CIELAB": {"L*": 85, "a*": 2, "b*": 0, "C*": 2}, "sunlight_absorbed_by_an_opaque_piece_percent": 28, "daylight_through_a_10_nm_film_percent": 17, "width_of_hyperbolic_range_eV": 0.0, "absorption_of_a_small_sphere_in_water_um2_per_um3": {"400 to 700 nm": 12, "700 to 1350 nm": 3.1}, "mean_interband_ε2_from_800_to_2500_nm": 54}, "structure": {"cell": {"a": 6.292, "b": 3.97, "c": 7.6}, "sites": [["Mg", "4c", -0.0262, 0.25, 0.1743], ["Cu", "4c", 0.2242, 0.25, 0.6436], ["Ga", "4c", 0.3438, 0.25, 0.9515]], "relaxed_in": "r²SCAN", "starting_structure": "a calculated one from the Open Quantum Materials Database"}, "ground_state": {"method": "r²SCAN", "program": "dft", "energy_above_hull_meV_per_atom": 38, "magnetic_order": "none"}, "notes_on_the_results": {"notes": ["The free electrons' plasma energy is 5.84 eV (5.2 along a, 6.4 along b and 5.9 along c). The plasmon is given for light polarised along b, where the crystal conducts best. With the transitions between bands, the lowest plasmon lies at 13.79 eV, where that polarisation's ε₁ rises through zero and ε₂, with the free electrons' part, is 0.51.", "For light polarised along b, the ε₂ of the transitions between bands is already over 1 at 0.3 eV, the lowest energy that is looked at, so no onset is given. A clear window, in which it stays under 1 just above the plasmon, is looked for only where the plasmon lies under 5 eV.", "At 633 nm, depending on the polarisation, it reflects 71% along a, 68% along b and 65% along c, a contrast of 7 points by the unrounded values.", "The absorption of a small sphere of it in water has no strong, clear peak between 0.5 and 5 eV, but rises to 116 μm² per μm³ by 5 eV. The sphere's plasmon needs ε₁ near −3.5 and a small ε₂.", "The remaining notes are on the crystal's structure and ground state.", "The crystal's relaxation moved far from the starting structure.", "The crystal lies 38 meV per atom above another structure of this formula, one from our own calculations in space group Cmcm."]}, "run_times": {"this_property": ["r²SCAN single point with independent-particle optics (12 atoms, 320 k-points, 160-point k-mesh for the optics, 144 bands, k·p interpolation between the k-points): 2.1 min on 4 vCPUs (Intel Xeon)."]}}